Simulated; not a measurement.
{"formula": "SrLu2O4", "space_group": "Cmcm", "property": "barrier to an ion's migration", "of": {"ion": "O", "charge": -2, "mechanism": "interstitial", "path": "the easiest"}, "method": {"name": "r²SCAN in a supercell, on paths from nudged elastic bands in the learned potential PET-MAD", "program": "The DFT code, with UPET 0.3.1 and ASE 3.30 for the paths", "known_error": "For insulators' own interstitials we have compared only four barriers with measurements, and plain r²SCAN was 0.2 to 0.4 eV too low for F in three fluorites, and 0.06 for Ag in AgBr."}, "notes": ["The barrier is the least energy, above the lowest form of one isolated interstitial, at which the hops that were found join into an endless path. The energy to make the interstitial, its binding to other defects, and zero-point motion are left out.", "The potential's own figures, the hops' lengths and the size corrections come from structures that the learned potential PET-MAD relaxed and DFT didn't. The potential was trained on r²SCAN, and has no notion of charge.", "Each energy has its own size correction, for the strain between the defect and its periodic copies, which the potential finds in a cell of 280 atoms.", "The search follows a limited number of forms and hops, and can miss a lower path.", "Fixed settings of the search for hops, unless a run says otherwise: BFGS relaxes the defect's forms to 0.015 eV/Å or for 150 steps, whichever comes first. Each hop is first relaxed halfway along, in up to 5 of the roomiest ways past the atoms in between. Only hops that may bear on a barrier, and a few more, get a band, by one of those ways. Another way gets one only if its middle lies below that band's top, so a lower way can be missed. A band starts with 5 to 9 images between its ends, and has springs of 1 eV/Å² and the improved tangent. FIRE moves it to 0.3 eV/Å or for 25 steps, and then, with its top image climbing and looser limits for the others, to 0.04 eV/Å or for 80 steps. A band that passes a resting place is split there. A top image that hasn't settled is then moved on its own, by BFGS. A hop is given up if its ends relax to other places, if over 0.12 eV/Å is left on its top image, or if an atom jumps over 2.2 Å between images. In a larger cell BFGS relaxes each form and saddle to 0.01 eV/Å or for 110 steps, with a saddle kept from moving along its unstable mode, or along its band if none is found. It counts as lost there if its fastest atom's distance to one of its 4 nearest neighbours changes by over 0.3 Å. Any band still running 120 minutes into the search is stopped, and so is any relaxation at 180 minutes.", "Fixed settings of the denser bands in PET-MAD: up to 12 hops that still have no saddle, and may decide the easiest path or the barrier that was asked for, get such bands from two starts, and keep the lower. Those have 7 to 35 images between their ends, whatever number the run has set, and springs of 5 eV/Å². FIRE moves them whole for up to 250 steps, and only then do their top images climb, by BFGS. They are given up 220 minutes into the search, and in this potential the search's other two limits on time are 180 minutes longer than usual.", "Fixed settings of DFT's correction of a hop: it takes up to 10 quasi-Newton steps, which start from the potential's force constants and move no atom over 0.2 Å. They end once the next is predicted to change the energy by under 0.02 eV, or 0.06 after the last that is allowed, and that change is added. A saddle whose first forces reach 0.15 eV/Å (rms) is also tested by a step off it, if any step is left.", "The remaining notes are on the crystal's structure and ground state.", "The gap in r²SCAN is typically 20 to 30% too narrow, by our tests."], "caution": "The crystal's structure or ground state is in some doubt; see the notes after the results.", "values": {"barrier_eV": 0.34, "path_crosses_the_crystal": "along a", "hops_calculated_in_DFT": [{"between": "form A and form A", "atoms_move_by_Å": [2.04, 2.04], "saddle_above_the_lowest_form_eV": 0.34}], "neighbours_of_the_ion_that_moves_farthest": {"at_the_limiting_saddle": "2 Lu at 2.04 Å and 1 Sr at 2.26 Å", "nearest_other_atom_there": "O at 2.44 Å", "nearest_Lu_there_had_they_not_moved": "2.03 to 2.08 Å"}, "size_correction_in_the_barrier_eV": -0.04, "by_the_learned_potential_alone": {"barrier_eV": 0.26, "energies_along_the_limiting_hop_without_size_correction_eV": [0.01, 0.07, 0.21, 0.29, 0.2, 0.06, 0.0], "limiting_hop_bows_by_Å": 0.2}}, "structure": {"cell": {"a": 3.295, "b": 10.907, "c": 10.968}, "sites": [["Sr", "4c", 0, 0.113, 0.25], ["Lu", "8f", 0, 0.3667, 0.0721], ["O", "4a", 0, 0, 0], ["O", "4c", 0, 0.4487, 0.25], ["O", "8f", 0, 0.2639, 0.6077]], "relaxed_in": "r²SCAN", "starting_structure": "a calculated one from the Materials Project"}, "ground_state": {"method": "r²SCAN", "program": "dft", "energy_above_hull_meV_per_atom": 33, "magnetic_order": "none"}, "notes_on_the_results": {"notes": ["The supercell has 70 atoms and repeats every 9.9 Å, with the crystal's lattice held. The interstitial is made by adding O²⁻, against a uniform background charge, so no polaron goes with it.", "As the potential relaxes it, without DFT, the interstitial can rest in several forms. Form A is at (0.50, 0.05, 0.10), with 2 Lu at 2.03 Å, 2 Sr at 2.33 Å and 4 O at 2.37 to 2.54 Å. Form B, which is 1.24 eV higher, is at (0.40, 0.54, 0.04), with 1 O at 1.45 Å. Form C, which is 1.34 eV higher, is at (0.22, 0.38, 0.25), with 2 Lu at 2.19 Å and 1 O at 1.44 Å. Form D, which is 0.55 eV higher, is at (0.00, 0.13, 0.07), with 3 Lu at 2.12 to 2.27 Å, 1 Sr at 2.27 Å and 4 O at 2.33 to 2.54 Å.", "For the interstitial, DFT's energy is that of a structure which the potential relaxed and DFT didn't, since DFT's forces on it were already small.", "On the potential's interstitial and saddle, r²SCAN found forces of 0.10 eV/Å (rms). Relaxing the saddle in r²SCAN moved atoms by up to 0.08 Å. That took 1 step for the saddle.", "Of 40 candidate hops, the potential has a finished band for 10. The search dropped 12 of the 40 beforehand, for lying over about 5 eV halfway or for sliding to another resting place. With no correction for the cell's size, it has the limiting hop's top at 0.29 eV. The lowest hops that this calculation left to the potential are one from form C to form C, in which 2 atoms move together, by 1.02 and 1.02 Å, with its top at 0.49 eV; one from form B to form C, of 3.16 Å along ⟨212⟩, at 1.12 eV; one from form A to form B, of 2.04 Å, at 1.13 eV. Those with no finished band include one from form B to form B, of 0.73 Å along ⟨211⟩, whose roughly relaxed middle lies at 0.26 eV.", "No barrier is given for all three directions, since the search in the learned potential failed to reach the saddle of a hop that may decide the barrier, and a second search, in PET-OMat, gave no sound path either.", "In the supercell the potential has 0.29 eV for the saddle that limits its own easiest path, and on the same structures, with no atom moved, a second potential, PET-OMat, has −0.01 eV.", "The remaining notes are on the crystal's structure and ground state.", "The crystal lies 33 meV per atom above another structure of this formula, one from the Materials Project in space group Pnma."]}, "run_times": {"this_property": ["The learned potential PET-MAD, relaxations and nudged elastic bands for an interstitial's hops, then single points of the smaller cell in PET-OMat (71 atoms, at least 10 paths, minima and saddles relaxed again with 281 atoms): 3.1 h on 16 vCPUs (AMD EPYC).", "The learned potential PET-MAD, finite-difference Hessian to precondition DFT's steps, 2 runs (71 atoms): 47 to 49 s each on 4 vCPUs (Intel Xeon).", "r²SCAN single point, 3 runs (71 atoms, 1 k-point, charged cell): 31 to 34 s each on 4 vCPUs (AMD EPYC), summing to 96 s.", "Together these used 50 vCPU-hours."]}}